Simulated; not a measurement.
{"guest": "Al", "face": "tetragonal MoSi₂(112)", "about": "Al in place of Si, from the face inwards. That bears on whether it gathers at the face of a growing film of MoSi2, or is buried in it. The face was cut from the crystal with a = 3.22, c = 7.87 Å, with Si outermost. Its outer atoms shift off their symmetric places, in patterns that lie within 0.02 eV a cell of one another.", "method": "Plane-wave PAW DFT in VASP 6.6.1, with its usual datasets at 450 eV. rev-vdW-DF2 made the structures, from the proposals of the learned potential PET-MAD. RPBE, BEEF-vdW and r²SCAN+rVV10 are single points on those, with all lengths scaled to each one's own lattice. The face is an ideal one, in a small cell with no other defect, and energies are electronic unless they say otherwise. The slab is Mo20Si48, 10.3 Å thick with its lowest 20 atoms held, in a cell of 0.83 nm² by 24 Å. Its k-mesh is 3×2 shifted for structures and 4×4 shifted for energies, which are extrapolated from a Gaussian smearing of 0.2 eV, and have a dipole correction. The slab's runs have no spin, and each state was tested for a magnet from one start in rev-vdW-DF2. As the clean slab relaxed, an atom moved by 0.34 Å from the ideal cut. Against rev-vdW-DF2's, lengths are +0.5% in RPBE, +0.0% in BEEF-vdW, -0.5% in r²SCAN+rVV10. The guest is counted from solid Al, and the atom that it replaces from solid Si, which needn't be in equilibrium with this compound.", "search": "One Si atom was replaced in each of 4 of its planes. At each site, PET-MAD relaxed 32 starts up to 1.5 Å off the site, and DFT the lowest one or two that stayed within 2.4 Å of it and left the other atoms on theirs. Any structure in which whole planes of the film had slid was set aside, even if lower, since these values are for the unfaulted film. The guest may be lower between the atoms, on top of the face, or where a neighbour has filled the site, none of which is sought here, and nor is any barrier.", "known_errors": ["Our check against measurements, mostly quoted ones, had only lone atoms in pure metals, with no halogen and only two on a lattice site. It added the interstitials' zero-point energies. For the deepest H's energy against the enthalpy of solution in the bulk, in 14 cases (H), rev-vdW-DF2 was off by a mean 0.11 eV (24% of their mean size), and by 21% in the changes between them, which met our mark. The first figure is 42% in RPBE, 52% in BEEF-vdW and 23% in r²SCAN+rVV10. For the face's state against the deepest, beside the enthalpy of segregation, in 15 cases (C, S, Si and H), rev-vdW-DF2 was off by a mean 0.29 eV (23% of their mean size), and by 56% in the changes between them, which missed our mark. The first figure is 25% in RPBE, 25% in BEEF-vdW and 30% in r²SCAN+rVV10. Those on a lattice site were off by 0.70 eV (50%) and 0.75 eV (79%), against measurements that we had marked beforehand as weak.", "In random samples, the differences between a case's states and tops moved by a mean 0.01 eV (1% of their mean size) and at most 0.10 eV, in 174 cases, with two more k-points each way in rev-vdW-DF2. Lone atoms' formation energies then moved by a mean 0.01 eV (1% of their mean size) and at most 0.14 eV, in 171 cases. The Bader charges' grid wasn't tested.", "Our DFT code, a second code with its own datasets, differed on the energies between states and tops by a mean 0.02 eV (1% of their mean size) and at most 0.14 eV, in 122 cases, and in r²SCAN+rVV10 by a mean 0.02 eV (1% of their mean size) and at most 0.15 eV, in 122 cases. It didn't repeat the formation energies.", "On lattice sites, a larger slab moved those differences in rev-vdW-DF2 by a mean 0.11 eV (13% of their mean size) and at most 0.53 eV, in 18 cases, and the formation energies by a mean 0.09 eV (5% of their mean size) and at most 0.59 eV, in 20 cases.", "Between the atoms, a larger slab moved those differences in rev-vdW-DF2 by a mean 0.08 eV (4% of their mean size) and at most 0.37 eV, in 9 cases, and the formation energies by a mean 0.05 eV (4% of their mean size) and at most 0.20 eV, in 9 cases.", "With three times the starts, on the same potential, 1 of 119 states and 1 of 15 tops were new or over 0.05 eV lower."], "sites": [{"site_under_the_outermost_atoms_Å": 0.0, "the_guest_lies": "in the site", "formation_energy_eV": {"rev-vdW-DF2": -0.31, "RPBE": -0.24, "BEEF-vdW": -0.27, "r²SCAN+rVV10": -0.31, "range": "0.07 eV, 25% of their mean size", "signs": "agree"}, "energy_over_that_at_4.4_Å_eV": {"rev-vdW-DF2": -0.48, "RPBE": -0.42, "BEEF-vdW": -0.44, "r²SCAN+rVV10": -0.42, "range": "0.06 eV, 14% of their mean size", "signs": "agree"}, "in_rev-vdW-DF2": {"move_off_the_site_Å": 0.17, "height_over_the_clean_face's_outermost_atoms_Å": 0.1, "nearest_neighbours_Å": {"Si": [2.56, 2.63, 2.69, 2.92, 3.01], "Mo": [2.57, 2.7]}, "bader_charge_e": 1.16, "largest_move_of_a_film_atom_Å": 0.09, "it_and_its_neighbours_Å": "Al 0.00 0.00 0.10; Si 0.05 0.10 -2.46; Mo 0.06 -2.24 -1.17; Si -2.23 1.27 -0.45; Si 2.30 1.28 -0.46; Mo 0.06 2.39 -1.16; Si -2.21 -1.01 -1.52; Si 2.31 -1.02 -1.55"}}, {"site_under_the_outermost_atoms_Å": 0.5, "the_guest_lies": "in the site", "formation_energy_eV": {"rev-vdW-DF2": -0.04, "RPBE": 0.01, "BEEF-vdW": -0.02, "r²SCAN+rVV10": -0.03, "range": "0.05 eV, of values near zero", "signs": "too near zero to tell"}, "energy_over_that_at_4.4_Å_eV": {"rev-vdW-DF2": -0.21, "RPBE": -0.17, "BEEF-vdW": -0.19, "r²SCAN+rVV10": -0.15, "range": "0.06 eV, 33% of their mean size", "signs": "agree"}, "in_rev-vdW-DF2": {"move_off_the_site_Å": 0.19, "height_over_the_clean_face's_outermost_atoms_Å": -0.28, "nearest_neighbours_Å": {"Si": [2.58, 2.59, 2.64, 2.68], "Mo": [2.69, 2.73, 2.78]}, "bader_charge_e": 1.28, "largest_move_of_a_film_atom_Å": 0.16, "it_and_its_neighbours_Å": "Al 0.00 0.00 -0.28; Si 0.01 2.23 -1.58; Si 2.25 -1.24 -0.03; Si -2.32 -1.24 -0.03; Si 0.02 -2.33 -1.62; Mo -2.29 1.09 -1.16; Mo 2.34 1.09 -1.16; Mo 0.03 -0.03 -3.06"}}, {"site_under_the_outermost_atoms_Å": 2.5, "the_guest_lies": "in the site", "formation_energy_eV": {"rev-vdW-DF2": 0.19, "RPBE": 0.2, "BEEF-vdW": 0.19, "r²SCAN+rVV10": 0.13, "range": "0.07 eV, 39% of their mean size", "signs": "agree"}, "energy_over_that_at_4.4_Å_eV": {"rev-vdW-DF2": 0.02, "RPBE": 0.02, "BEEF-vdW": 0.02, "r²SCAN+rVV10": 0.02, "range": "0.00 eV, of values near zero", "signs": "too near zero to tell"}, "in_rev-vdW-DF2": {"move_off_the_site_Å": 0.04, "height_over_the_clean_face's_outermost_atoms_Å": -2.48, "nearest_neighbours_Å": {"Si": [2.5, 2.56, 2.59, 2.64, 2.71], "Mo": [2.6, 2.66, 2.67, 2.68, 2.69]}, "bader_charge_e": 1.74, "largest_move_of_a_film_atom_Å": 0.13, "it_and_its_neighbours_Å": "Al 0.00 0.00 -2.48; Si -0.36 -0.06 0.00; Si -0.02 -2.24 -3.70; Si -0.02 2.29 -3.69; Mo -0.02 0.05 -5.08; Si 2.23 -1.10 -1.58; Mo 2.29 1.22 -3.08; Mo -0.02 -2.30 -1.11; Mo -0.03 2.31 -1.12; Mo -2.33 1.21 -3.08; Si -2.31 -1.09 -1.59"}}, {"site_under_the_outermost_atoms_Å": 4.4, "the_guest_lies": "in the site", "formation_energy_eV": {"rev-vdW-DF2": 0.17, "RPBE": 0.18, "BEEF-vdW": 0.17, "r²SCAN+rVV10": 0.11, "range": "0.07 eV, 44% of their mean size", "signs": "agree"}, "in_rev-vdW-DF2": {"move_off_the_site_Å": 0.03, "height_over_the_clean_face's_outermost_atoms_Å": -4.33, "nearest_neighbours_Å": {"Si": [2.61, 2.62, 2.62, 2.65, 2.74, 3.11, 3.11], "Mo": [2.64, 2.66, 2.68, 2.68, 2.71]}, "bader_charge_e": 1.66, "largest_move_of_a_film_atom_Å": 0.08, "it_and_its_neighbours_Å": "Al 0.00 0.00 -4.33; Si 0.00 2.24 -5.67; Si 2.27 -1.15 -3.70; Si -2.27 -1.15 -3.70; Mo -0.01 -2.31 -3.04; Si 0.00 -2.28 -5.67; Mo -0.01 2.32 -3.04; Mo 2.30 1.16 -5.05; Mo -2.31 1.16 -5.05; Mo 0.00 0.01 -7.04; Si -0.03 0.00 -1.59; Si -2.25 1.11 -2.50; Si 2.26 1.12 -2.50"}}], "run_times": ["rev-vdW-DF2 single points on a crystal at several volumes in VASP, 3 runs (1 to 3 atoms): 364 to 444 s each on 16 vCPUs (AMD EPYC).", "RPBE single points on a crystal at several volumes in VASP, 3 runs (1 to 3 atoms): 19 to 72 s each on 16 vCPUs (AMD EPYC).", "BEEF-vdW single points on a crystal at several volumes in VASP, 3 runs (1 to 3 atoms): 347 to 454 s each on 16 vCPUs (AMD EPYC).", "r²SCAN+rVV10 single points on a crystal at several volumes in VASP, 3 runs (1 to 3 atoms): 100 to 568 s each on 16 vCPUs (AMD EPYC).", "a search with the learned potential PET-MAD, 5 runs (68 atoms): 63 to 102 s each on 16 vCPUs (AMD EPYC).", "rev-vdW-DF2 relaxation of a slab in VASP, with the learned potential PET-MAD choosing the steps, 7 runs (68 atoms): 496 to 933 s each on 16 vCPUs (AMD EPYC, Intel Xeon).", "rev-vdW-DF2 single point on a slab in VASP, with Bader's charges by critic2, 6 runs (68 atoms): 397 to 613 s each on 16 vCPUs (AMD EPYC, Intel Xeon).", "RPBE, BEEF-vdW and r²SCAN+rVV10 single points on a slab in VASP, 5 runs (68 atoms): 1,994 to 3,690 s each on 16 vCPUs (AMD EPYC, Intel Xeon).", "rev-vdW-DF2 test for spin in VASP, 5 runs (68 atoms): 1,069 to 1,344 s each on 16 vCPUs (AMD EPYC)."]}